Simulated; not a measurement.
{"formula": "Y2FeIn3", "space_group": "P6_3/mmc", "property": "altermagnetism and spin splitting", "method": {"name": "r²SCAN", "program": "dft", "known_error": "Its classing of a given order agreed with a second analysis for all 137 antiferromagnets in our tests, so it is as sure as the calculated order and structure."}, "notes": ["The remaining notes are on the crystal's structure and ground state.", "r²SCAN puts the magnetic metals Cr, Fe and Co too low in energy beside many of their compounds, so one that has been made can seem unstable, most of all where that element is among its competing phases.", "r²SCAN can give a metal moments that are too large, or that the real one lacks, and can choose the wrong order."], "caution": "The crystal's structure or ground state is in some doubt; see the notes after the results.", "structure": {"cell": {"a": 5.933, "c": 9.068}, "sites": [["Y", "4f", "1/3", "2/3", 0.0584], ["Fe", "2a", 0, 0, 0], ["In", "6h", 0.8335, 0.667, 0.25]], "relaxed_in": "r²SCAN", "starting_structure": "a guess, made by putting other elements into a known structure and scaling its cell"}, "values": {"is_altermagnet": false, "largest_spin_moment_within_a_sphere_μB": 3.05, "best_other_order_less_best_altermagnet_meV_per_magnetic_atom": -42}, "ground_state": {"method": "r²SCAN", "program": "dft", "energy_above_hull_meV_per_atom": 163, "magnetic_order": "antiferromagnetic"}, "notes_on_the_results": {"notes": ["In the calculated order, spins are opposed in all of the Fe–Fe pairs at 4.53 Å and in 2/3 at 5.93 Å. The real crystal's pattern can be another.", "It isn't an altermagnet, since a translation takes one spin's atoms to the other's, which makes the two spins' bands the same at every k-point. Of the orders that were searched, the best altermagnet lies 42 meV per Fe higher. That compares the best order of each sort on the structure and k-points of the search's rougher runs, and so leaves out what each gains by relaxing.", "The remaining notes are on the crystal's structure and ground state.", "A non-collinear magnetic order, of which none was calculated, is likely to be lower."]}}